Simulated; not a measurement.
{"material": "amorphous SiO₂/largely crystalline HfO₂ with an oxide layer of 50% Ga and 50% Ti", "family": "dipole layers between amorphous silica and largely crystalline hafnia", "design": {"dopant": "Ga", "codopant": "Ti", "share": 50}, "added_cations_1e14_per_cm2": {"Ga": 3.63, "Ti": 3.63}, "method": "Learned potentials made this structure. NEP89 quenched the two films, and PET-MAD relaxed them, and then, with every mass set to 25 u, melted the middle of the stack at 5000 K, held it at 3200 K for 4.5 ps, cooled it to 1400 K in 9 ps and then to 100 K, and relaxed it. r²SCAN at 500 eV (PAW, Γ point, dipole correction) then relaxed it for up to 12 steps, towards 0.12 eV/Å. Atoms tagged 0 stayed where the potentials put them, and those tagged 2 moved as one body. The undoped stacks' and crystalline oxides' values were calculated beforehand in the DFT code, with the same PAW files. A threshold shift is the vacuum step of a blank, which is the same stack with a layer of HfO₂, less this stack's.", "check_against_measurements": "This method missed its check: for six elements, differences between mean shifts were 0.32 V off, where 0.25 was allowed and predicting no change gives 0.44. That supports a large change's direction, and not its size. The other quantities are unchecked. No measured shift was compared for Ga. Measured with Ti alone, in other stacks: about +0.25 V for 1 nm of its oxide (Maeng et al., Applied Physics Letters 96, 082905, 2010).", "limits": "There is no silicon channel, gate metal or fixed charge, and the layer was put at the interface by hand. The potentials have no explicit long-range electrostatics. PET-MAD's energies favour large dipoles more than r²SCAN's do, so it probably exaggerates differences between layers. The slab's free faces can set its gap. The melt's height is fixed by an assumed volume for each oxide, which the added thickness mostly repeats.", "note": "This is one small glass. Its step scatters from glass to glass by 0.6 to 1.2 V, depending on the layer, so only the mean of many is a prediction. A state's shares are as the DFT code divides it among the atoms, and another division would give other shares.", "zero_of_the_shifts": "The blank only adds HfO₂ to HfO₂, which should shift nothing, yet its vacuum step lies 0.26 ± 0.05 V from that of the stack with no layer, for an unknown cause. So the zero of these shifts is unsure by about that much, and those from the blank were mostly more negative than the measured ones.", "threshold_shift_of_all_cells_V": {"mean": 0.102, "standard_error": 0.063, "cells": 127, "mean_from_the_stack_with_no_layer": 0.364}, "r2SCAN": {"vacuum_step_hafnia_less_silica_eV": -1.09, "slab_gap_eV": 2.739, "highest_filled_state_shares": {"Si": 0.0, "O": 0.95, "Hf": 0.05, "Ti": 0.0, "Ga": 0.0}, "lowest_empty_state_shares": {"Si": 0.0, "O": 0.19, "Hf": 0.02, "Ti": 0.78, "Ga": 0.01}, "threshold_shift_V": -0.51, "largest_force_left_eV_per_angstrom": 0.248, "dopants": {"Ga": {"effective_coordination_number": 3.93, "oxygen_bond_angstrom": 1.852, "share_of_its_oxygens_on_Si": 0.29, "share_of_its_oxygens_on_Hf": 0.5}, "Ti": {"effective_coordination_number": 4.62, "oxygen_bond_angstrom": 1.893, "share_of_its_oxygens_on_Si": 0.29, "share_of_its_oxygens_on_Hf": 0.29}}, "Si_O_Si_bridges": 42, "oxygens_on_one_Si": 12, "O_O_bonds": 0}, "structure_from_the_learned_potentials": {"cell_angstrom": [10.5, 10.5, 29.0], "elements": "Si Si Si Si O Si O O O O O O O O Si O Si O O O O Si Si O Si O Si Si O Si O Si O O Si O O Si Si O Si O O O Si O Si O O O O O O O O Si O O O Si O O O O O O Si O O O Si O O O O Hf Hf Hf O O Hf O Hf O Hf O O Hf O O Hf Hf O O Hf Hf O O Hf Hf O O O O Hf O O Hf O Hf O O Hf O O O O O O O Hf O O O O Hf Hf O O O O O Hf Hf O O O O O O O O Hf Hf O O O Ti O O O O Ga O Ga Ti Ti O O O Ga Ti O Ga O O", "tags": "1011010101001010100110011001000000101001000111001101111100101101010111101222222221111221111221211111112211122121212122121112112122111222121222221111111111111111111111", "positions_angstrom": [[4.154, 1.244, 11.168], [0.029, 0.477, 6.361], [1.448, 9.011, 13.765], [1.351, 1.127, 10.024], [0.359, 4.674, 5.722], [9.273, 2.582, 11.174], [9.82, 3.483, 7.744], [8.46, 1.305, 11.781], [0.684, 6.24, 7.931], [4.868, 2.556, 10.495], [0.181, 1.954, 5.709], [3.672, 9.9, 8.013], [0.145, 7.487, 10.126], [10.15, 7.222, 5.732], [4.433, 3.883, 9.654], [7.643, 7.976, 5.81], [10.343, 6.104, 9.295], [6.54, 6.491, 7.608], [8.519, 3.264, 5.441], [4.594, 10.384, 10.396], [1.196, 8.733, 12.202], [5.299, 6.483, 8.62], [2.772, 0.63, 7.411], [2.269, 6.485, 11.333], [8.21, 10.209, 11.562], [7.267, 3.893, 7.663], [9.726, 9.904, 8.882], [1.84, 4.945, 11.103], [4.418, 3.445, 8.112], [9.18, 8.419, 6.237], [9.658, 9.838, 5.561], [4.358, 3.107, 6.542], [4.987, 6.878, 5.53], [2.139, 1.494, 8.64], [0.26, 0.922, 14.925], [1.559, 10.446, 6.569], [9.002, 9.417, 12.749], [0.732, 6.16, 6.301], [6.57, 6.749, 6.02], [5.135, 7.978, 9.286], [3.713, 6.039, 6.192], [9.44, 8.628, 7.856], [3.912, 6.239, 7.796], [6.957, 5.878, 15.704], [4.053, 9.193, 9.431], [1.601, 4.323, 12.556], [8.556, 4.02, 8.618], [9.779, 0.637, 7.805], [6.661, 9.804, 11.786], [1.984, 3.531, 15.324], [2.232, 6.563, 5.8], [0.208, 2.132, 10.567], [5.356, 5.251, 9.712], [8.287, 8.062, 19.373], [8.372, 3.17, 9.962], [2.448, 2.285, 16.216], [7.074, 5.351, 5.37], [8.817, 5.601, 8.941], [9.332, 3.636, 12.415], [9.993, 3.36, 6.132], [0.464, 4.928, 10.232], [2.52, 1.184, 11.146], [3.708, 4.437, 5.844], [0.605, 10.186, 9.738], [3.584, 1.677, 6.453], [1.299, 0.133, 13.947], [7.146, 3.866, 6.038], [2.962, 4.206, 10.225], [2.674, 8.602, 10.009], [8.57, 9.884, 10.005], [1.557, 7.87, 10.898], [5.812, 2.971, 5.808], [0.601, 2.6, 19.381], [0.751, 6.537, 23.577], [7.755, 6.537, 23.57], [4.254, 10.418, 22.1], [6.004, 2.583, 23.2], [7.754, 10.42, 22.101], [6.004, 4.053, 21.807], [9.506, 6.582, 21.614], [9.503, 2.582, 23.207], [5.786, 5.601, 18.157], [4.164, 9.334, 18.201], [4.36, 6.42, 15.634], [0.96, 9.605, 18.149], [6.005, 6.581, 21.614], [9.504, 4.053, 21.816], [4.216, 4.222, 18.369], [8.079, 2.697, 19.084], [5.907, 3.115, 17.904], [7.866, 9.28, 17.965], [7.754, 5.168, 22.097], [7.75, 3.73, 23.627], [0.716, 5.46, 20.006], [0.754, 5.17, 22.103], [2.419, 6.916, 15.874], [9.295, 0.252, 15.304], [6.895, 2.201, 14.572], [0.527, 4.161, 14.178], [2.366, 1.778, 19.55], [4.896, 0.048, 19.563], [2.766, 2.862, 17.696], [2.5, 1.334, 21.618], [2.503, 9.306, 21.816], [9.54, 1.386, 19.541], [7.721, 0.232, 19.876], [0.811, 0.081, 19.962], [0.752, 10.42, 22.103], [6.006, 1.33, 21.617], [7.483, 4.469, 18.252], [2.5, 6.584, 21.619], [10.345, 2.296, 14.273], [4.254, 5.169, 22.098], [0.6, 5.956, 15.375], [4.256, 6.535, 23.573], [7.011, 9.593, 14.712], [9.503, 9.305, 21.811], [4.255, 3.728, 23.626], [9.638, 10.452, 18.0], [6.005, 9.302, 21.81], [6.156, 1.59, 19.336], [6.847, 4.755, 13.154], [7.946, 5.254, 19.96], [0.753, 1.288, 23.578], [9.062, 4.432, 15.026], [9.518, 6.543, 19.498], [2.504, 2.582, 23.203], [0.277, 8.563, 14.821], [7.752, 8.979, 23.628], [0.751, 8.98, 23.628], [4.246, 2.62, 19.734], [3.866, 5.24, 19.997], [2.367, 6.551, 19.493], [2.502, 7.833, 23.204], [4.254, 8.977, 23.627], [0.754, 3.73, 23.63], [5.89, 8.492, 17.451], [7.754, 1.287, 23.577], [2.794, 5.752, 17.67], [4.253, 1.286, 23.572], [2.504, 4.055, 21.814], [9.503, 1.333, 21.62], [6.004, 7.831, 23.2], [9.503, 7.831, 23.2], [6.892, 0.568, 17.306], [4.586, 1.341, 12.747], [4.619, 4.041, 14.177], [8.972, 8.804, 14.509], [0.65, 7.812, 18.919], [8.69, 8.149, 16.471], [5.568, 7.258, 13.285], [2.706, 8.163, 14.285], [5.756, 6.798, 16.788], [2.65, 0.258, 18.254], [8.04, 3.54, 13.745], [9.085, 6.2, 15.7], [4.916, 2.342, 14.239], [9.03, 5.634, 17.617], [3.558, 8.148, 19.504], [3.832, 1.668, 15.578], [7.444, 0.72, 15.557], [5.75, 5.681, 14.156], [2.452, 8.554, 17.026], [6.252, 8.864, 13.213], [8.686, 7.054, 14.14], [1.188, 1.181, 16.285]]}, "structure_after_r2SCAN": {"cell_angstrom": [10.5, 10.5, 29.0], "elements": "Si Si Si Si O Si O O O O O O O O Si O Si O O O O Si Si O Si O Si Si O Si O Si O O Si O O Si Si O Si O O O Si O Si O O O O O O O O Si O O O Si O O O O O O Si O O O Si O O O O Hf Hf Hf O O Hf O Hf O Hf O O Hf O O Hf Hf O O Hf Hf O O Hf Hf O O O O Hf O O Hf O Hf O O Hf O O O O O O O Hf O O O O Hf Hf O O O O O Hf Hf O O O O O O O O Hf Hf O O O Ti O O O O Ga O Ga Ti Ti O O O Ga Ti O Ga O O", "tags": "1011010101001010100110011001000000101001000111001101111100101101010111101222222221111221111221211111112211122121212122121112112122111222121222221111111111111111111111", "positions_angstrom": [[4.184, 1.222, 11.135], [0.029, 0.477, 6.361], [1.519, 8.836, 13.754], [1.375, 1.059, 10.008], [0.359, 4.674, 5.722], [9.29, 2.512, 11.132], [9.82, 3.483, 7.744], [8.444, 1.261, 11.828], [0.684, 6.24, 7.931], [4.871, 2.558, 10.488], [0.181, 1.954, 5.709], [3.672, 9.9, 8.013], [0.166, 7.456, 10.111], [10.15, 7.222, 5.732], [4.444, 3.88, 9.641], [7.643, 7.976, 5.81], [10.349, 6.077, 9.293], [6.54, 6.491, 7.608], [8.519, 3.264, 5.441], [4.657, 10.383, 10.352], [1.2, 8.629, 12.192], [5.299, 6.483, 8.62], [2.772, 0.63, 7.411], [2.281, 6.423, 11.294], [8.221, 10.135, 11.599], [7.267, 3.893, 7.663], [9.726, 9.904, 8.882], [1.851, 4.888, 11.056], [4.418, 3.445, 8.112], [9.18, 8.419, 6.237], [9.658, 9.838, 5.561], [4.358, 3.107, 6.542], [4.987, 6.878, 5.53], [2.139, 1.494, 8.64], [0.178, 0.637, 14.908], [1.559, 10.446, 6.569], [9.049, 9.291, 12.722], [0.732, 6.16, 6.301], [6.57, 6.749, 6.02], [5.158, 7.979, 9.277], [3.713, 6.039, 6.192], [9.44, 8.628, 7.856], [3.912, 6.239, 7.796], [7.152, 5.611, 15.39], [4.075, 9.187, 9.42], [1.699, 4.2, 12.488], [8.556, 4.02, 8.618], [9.779, 0.637, 7.805], [6.693, 9.659, 11.841], [1.974, 3.063, 15.125], [2.232, 6.563, 5.8], [0.195, 2.026, 10.517], [5.366, 5.247, 9.708], [8.506, 7.442, 19.254], [8.381, 3.142, 9.955], [2.49, 1.877, 16.068], [7.074, 5.351, 5.37], [8.817, 5.601, 8.941], [9.483, 3.507, 12.392], [9.993, 3.36, 6.132], [0.454, 4.882, 10.216], [2.546, 1.126, 11.127], [3.708, 4.437, 5.844], [0.64, 10.12, 9.695], [3.584, 1.677, 6.453], [1.289, -0.041, 13.914], [7.146, 3.866, 6.038], [2.954, 4.184, 10.143], [2.718, 8.583, 10.034], [8.592, 9.908, 10.025], [1.584, 7.817, 10.873], [5.812, 2.971, 5.808], [0.839, 1.974, 19.261], [0.984, 5.904, 23.379], [7.987, 5.904, 23.372], [4.487, 9.785, 21.902], [6.236, 1.95, 23.002], [7.986, 9.787, 21.903], [6.236, 3.42, 21.609], [9.739, 5.949, 21.416], [9.736, 1.949, 23.009], [6.044, 4.996, 17.801], [4.337, 8.823, 18.076], [4.605, 6.233, 15.35], [1.146, 9.011, 17.964], [6.238, 5.948, 21.416], [9.737, 3.421, 21.618], [4.447, 3.676, 18.138], [8.302, 2.058, 18.869], [6.132, 2.536, 17.743], [8.026, 8.725, 17.953], [7.987, 4.535, 21.899], [7.982, 3.097, 23.429], [0.952, 4.854, 19.799], [0.987, 4.537, 21.905], [2.656, 6.514, 15.633], [9.272, -0.12, 15.318], [6.957, 1.72, 14.663], [0.56, 3.851, 14.038], [2.632, 1.178, 19.361], [4.919, -0.474, 19.532], [2.888, 2.416, 17.544], [2.733, 0.701, 21.42], [2.735, 8.673, 21.618], [9.782, 0.796, 19.367], [7.908, -0.4, 19.701], [1.053, -0.56, 19.767], [0.984, 9.787, 21.905], [6.238, 0.698, 21.419], [7.737, 3.867, 18.055], [2.733, 5.952, 21.421], [10.1, 1.973, 14.232], [4.486, 4.536, 21.9], [0.749, 5.612, 15.163], [4.488, 5.902, 23.375], [7.075, 9.042, 14.663], [9.736, 8.672, 21.613], [4.487, 3.095, 23.428], [9.815, 9.844, 17.858], [6.237, 8.67, 21.612], [6.327, 1.007, 19.172], [6.89, 3.939, 13.161], [8.169, 4.617, 19.763], [0.986, 0.655, 23.38], [9.141, 4.1, 14.963], [9.754, 5.935, 19.308], [2.736, 1.949, 23.005], [0.401, 8.362, 14.863], [7.985, 8.346, 23.43], [0.983, 8.347, 23.43], [4.47, 2.077, 19.519], [4.121, 4.681, 19.765], [2.585, 5.954, 19.277], [2.735, 7.2, 23.006], [4.487, 8.344, 23.429], [0.987, 3.098, 23.432], [6.082, 7.932, 17.449], [7.987, 0.655, 23.379], [3.081, 5.271, 17.405], [4.486, 0.653, 23.374], [2.736, 3.422, 21.616], [9.736, 0.7, 21.422], [6.237, 7.198, 23.002], [9.735, 7.199, 23.002], [6.844, -0.05, 17.293], [4.655, 1.267, 12.688], [4.653, 3.814, 14.378], [9.086, 8.457, 14.42], [0.842, 7.181, 18.655], [8.818, 7.663, 16.337], [5.907, 6.736, 12.904], [2.796, 7.95, 14.16], [5.955, 6.344, 16.592], [2.822, -0.258, 17.967], [8.285, 2.884, 13.785], [9.238, 5.856, 15.555], [5.051, 2.117, 14.235], [9.208, 5.124, 17.435], [3.636, 7.636, 19.323], [3.89, 1.293, 15.422], [7.399, 0.175, 15.543], [5.969, 5.229, 13.959], [2.683, 8.041, 16.856], [6.412, 8.407, 13.064], [8.976, 6.747, 13.928], [1.149, 0.889, 16.229]]}, "run_times": ["melt and quench of 2 cells with the learned potential PET-MAD, 64 runs (166 atoms): 3,446 to 5,649 s each on 4 vCPUs (AMD EPYC).", "r²SCAN relaxation, 128 runs (166 atoms): 92 to 744 s each on 16 vCPUs (AMD EPYC, Intel Xeon).", "HSE06 single point, 4 runs (166 atoms): 446 to 1,304 s each on 16 vCPUs (AMD EPYC, Intel Xeon)."]}